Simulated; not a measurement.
{"formula": "MgAl2TeSe3", "space_group": "P1", "property": "dielectric response", "method": {"name": "r²SCAN perturbation theory for the field, and r²SCAN+rVV10 finite displacements for the vibrations, at 0 K", "program": "dft", "known_error": "In our tests against measurements, in r²SCAN, electronic permittivities of main-group and closed-shell compounds were typically 4% too high (65 crystals), and static ones under 20 were 4% off (85, mostly measured at room temperature)."}, "notes": ["The indices and the reflectance, at normal incidence, hold well below the gap and above the vibrations, and the polarisability is by Clausius and Mossotti's relation. A single permittivity is a mean over directions, and the single index and the reflectance follow from the mean electronic permittivity. The principal indices are listed lowest first, and the birefringence is their spread.", "Tensors have x along a and y in the plane of a and b, and a Born tensor is that of the atom at its site's listed position, with a row for each direction of the field. An element's sites are numbered in the structure's order.", "The listed frequencies are harmonic, at Γ and transverse, with each degenerate set given once. Stability away from Γ wasn't calculated.", "The static permittivity is for a cell that keeps its shape, so it leaves out any part from a piezoelectric strain.", "The values leave out spin–orbit coupling.", "The remaining notes are on the crystal's structure and ground state.", "The gap in r²SCAN+rVV10 is typically 20 to 30% too narrow, by our tests."], "values": {"static_permittivity": 7.78, "electronic_permittivity": 5.34, "ionic_permittivity": 2.44, "refractive_index": 2.31, "principal_refractive_indices": [2.297, 2.299, 2.338], "birefringence": 0.041, "reflectance_below_the_gap": 0.157, "electronic_polarisability_Å3_per_formula_unit": 26.6, "static_permittivity_tensor": [[7.66, -0.15, 0.1], [-0.15, 7.63, 0.13], [0.1, 0.13, 8.05]], "electronic_permittivity_tensor": [[5.29, -0.01, -0.03], [-0.01, 5.29, 0.04], [-0.03, 0.04, 5.45]], "born_charges_e": [{"site": "Mg", "mean": 2.03, "tensor": [[2.07, -0.27, 0.02], [0.25, 2.19, -0.04], [0.08, -0.06, 1.82]]}, {"site": "Al1", "mean": 2.43, "tensor": [[2.29, -0.31, 0.06], [0.33, 2.33, 0.02], [0, 0.04, 2.66]]}, {"site": "Al2", "mean": 2.48, "tensor": [[2.46, 0.47, -0.05], [-0.55, 2.39, 0.02], [-0.05, 0.1, 2.6]]}, {"site": "Te", "mean": -1.42, "tensor": [[-1.24, 0.32, -0.32], [0.28, -1.58, -0.44], [-0.3, -0.41, -1.46]]}, {"site": "Se1", "mean": -1.84, "tensor": [[-1.67, 0.32, 0.32], [0.28, -1.98, 0.62], [0.26, 0.5, -1.88]]}, {"site": "Se2", "mean": -1.83, "tensor": [[-1.93, -0.28, 0.52], [-0.26, -1.7, -0.32], [0.57, -0.36, -1.86]]}, {"site": "Se3", "mean": -1.84, "tensor": [[-1.98, -0.26, -0.54], [-0.31, -1.65, 0.15], [-0.55, 0.2, -1.89]]}], "infrared_active_frequencies_cm-1": [73, 82, 106, 114, 117, 124, 129, 169, 196, 250, 270, 276, 303, 323, 331, 355, 366, 371], "permittivity_that_each_adds": [0.05, 0.1, 0.01, 0.02, 0.04, 0.0, 0.07, 0.01, 0.0, 0.29, 0.26, 0.24, 0.44, 0.22, 0.27, 0.23, 0.12, 0.07], "other_optical_frequencies_cm-1": [], "highest_polar_longitudinal_frequency_cm-1": 393}, "structure": {"cell": {"a": 5.813, "b": 5.918, "c": 6.777, "alpha": 114.17, "beta": 114.57, "gamma": 91.13}, "sites": [["Mg", "1a", 0, 0, 0], ["Al", "1a", 0.2155, 0.739, 0.4786], ["Al", "1a", 0.4734, 0.5148, 0.9916], ["Te", "1a", 0.5923, 0.1392, 0.7078], ["Se", "1a", 0.1052, 0.6082, 0.7261], ["Se", "1a", 0.372, 0.4054, 0.2553], ["Se", "1a", 0.8476, 0.8663, 0.2523]], "relaxed_in": "r²SCAN+rVV10", "starting_structure": "a calculated one from the Open Quantum Materials Database"}, "ground_state": {"method": "r²SCAN+rVV10", "program": "dft", "energy_above_hull_meV_per_atom": 11, "magnetic_order": "none"}, "notes_on_the_results": {"notes": ["Of the 2.44 that the ions add to the mean permittivity, 0.44 comes from the vibration at 303 cm⁻¹ (kinetic energy 76% Al and 15% Se), 0.29 from that at 250 cm⁻¹ (79% Mg and 11% Se) and 0.27 from that at 331 cm⁻¹ (78% Al and 21% Se). The lowest vibration that adds 0.1 or more is at 82 cm⁻¹ (70% Se and 19% Te), and adds 0.10. The polar vibrations' mean frequency, weighted by what each adds and taken over inverse squares, is 221 cm⁻¹. That leaves out those under 82 cm⁻¹, which together add only 0.05.", "The lowest optical vibration's kinetic energy is 49% Se and 38% Te, and the highest one's 87% Al."]}, "run_times": {"this_property": ["r²SCAN+rVV10 finite-difference Γ-point phonons with their ground state (7 atoms, 100 k-points): 3.5 min on 16 vCPUs (Intel Xeon).", "r²SCAN DFPT permittivity and Born charges with their ground state (7 atoms, 100 k-points, further k-points of its own for the field's response): 27 s on 16 vCPUs (AMD EPYC).", "Together these used 62 vCPU-minutes."]}}